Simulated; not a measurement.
{"formula": "SrCaLa2Ni", "space_group": "P4/mmm", "property": "magnetic ground state among collinear orders", "method": {"name": "r²SCAN", "program": "dft", "known_error": "On metals of V to Ni other than oxides and halides in our tests, it told rightly whether a magnet has a net moment or is an antiferromagnet in 82 of 96, made strong magnets' net moments 14% too large on average, and gave moments to 13 of 22 that have no magnetic order. Its competing phases and elements may have used any of our builds. Put on one zero, their energies agreed within 0.13 meV per atom in nine of ten, but about one magnetic run in fifty ended in another state."}, "structure": {"cell": {"a": 5.542, "c": 5.985}, "sites": [["Sr", "1a", 0, 0, 0], ["Ca", "1c", 0.5, 0.5, 0], ["La", "2e", 0, 0.5, 0.5], ["Ni", "1d", 0.5, 0.5, 0.5]], "relaxed_in": "r²SCAN", "starting_structure": "a calculated one from the Alexandria database"}, "values": {"magnetic_order": "none", "kind_of_order_is_decided_in_this_method": true, "net_moment_μB_per_formula_unit": 0.0}, "ground_state": {"method": "r²SCAN", "program": "dft", "energy_above_hull_meV_per_atom": 78}, "notes_on_the_results": {"notes": ["No lower state came from starting with parallel or opposed spins."]}}